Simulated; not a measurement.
{"formula": "CuWO4", "space_group": "P-1", "property": "relaxed structure and ground state", "method": {"name": "vdW-DF3-opt2", "program": "VASP 6.6.1", "in_general": "The crystal is relaxed with density functional theory in VASP, a plane-wave PAW code, using vdW-DF3-opt2, a nonlocal van der Waals functional, with spin. DFT starts from a learned potential's guess (PET-MAD or PET-OMat) where that lies near the starting structure, and from the starting structure too where the guess goes far. A few collinear magnetic orders are tried wherever a moment survives, and the relaxation keeps the starting symmetry unless such an order lowers it. All this is at 0 K, for perfectly ordered crystals, without zero-point energy, spin–orbit coupling or a Hubbard U. VASP gives the energies, forces and stresses, and our own optimiser moves the atoms and the cell, with the stress corrected for the finite cutoff."}, "caution": "Some of these results are doubtful; see the notes after them.", "structure": {"cell": {"a": 4.7, "b": 4.897, "c": 5.906, "alpha": 87.61, "beta": 82.54, "gamma": 87.19}, "sites": [["Cu", "2i", 0.0035, 0.2499, 0.3416], ["W", "2i", 0.4827, 0.2536, 0.8282], ["O", "2i", 0.2327, 0.906, 0.3808], ["O", "2i", 0.2502, 0.4292, 0.648], ["O", "2i", 0.2813, 0.9462, 0.9119], ["O", "2i", 0.2846, 0.4293, 0.1189]], "relaxed_in": "vdW-DF3-opt2", "starting_structure": "a measured one from the Crystallography Open Database", "before_relaxation": {"space_group": "P-1", "cell": {"a": 4.71, "b": 4.885, "c": 5.845, "alpha": 88.35, "beta": 82.8, "gamma": 87.49}, "sites": [["Cu", "2i", 0.0065, 0.2445, 0.3392], ["W", "2i", 0.4775, 0.2553, 0.8271], ["O", "2i", 0.2365, 0.9015, 0.3802], ["O", "2i", 0.2527, 0.4255, 0.6433], ["O", "2i", 0.2825, 0.9465, 0.909], ["O", "2i", 0.2845, 0.4271, 0.1222]]}}, "values": {"volume_Å3_per_atom": 11.21, "density_g_per_cm3": 7.69, "formation_energy_eV_per_atom": -1.751, "band_gap_eV": 0.37, "least_direct_gap_eV": 0.6, "magnetic_order": "antiferromagnetic", "net_spin_moment_μB_per_formula_unit": 0.0, "largest_atomic_spin_moment_μB": 0.55}, "measured": ["Measured at an unlisted temperature: a = 4.710 Å, b = 4.885 Å, c = 5.845 Å, α = 88.35°, β = 82.80° and γ = 87.49° (Schofield et al., Acta Crystallographica B, 1997; COD 2101692). The relaxed volume is 1.0% larger. In the measured cell, the relaxed fractional coordinates put every atom within 0.04 Å of its measured place."], "notes_on_the_results": {"notes": ["Relaxed CuWO₄: space group P-1, 12 atoms in the primitive cell, 11.21 Å³ per atom, 7.69 g/cm³", "Neighbours: Cu has 6 O (4 at 1.92 to 2.00 and 2 at 2.39 to 2.48 Å) [CuO₆ octahedron, uneven bonds, angles 79 to 100°]. W has 6 O at 1.79 to 2.18 Å [WO₆ octahedron, uneven bonds, angles 74 to 103°]. O1 has 1 W at 1.86 Å and 2 Cu at 1.98 and 2.00 Å. O2 has 1 W at 1.79 Å and 2 Cu at 1.92 and 2.48 Å. O3 has 2 W at 1.83 and 2.18 Å and 1 Cu at 2.39 Å. O4 has 1 Cu at 1.95 Å and 2 W at 2.00 and 2.05 Å. The shortest Cu–Cu distance is 3.02 Å, W–W 3.15 Å and Cu–W 3.45 Å.", "Formation energy: −1.751 eV per atom, from fcc Cu (space group Fm-3m), bcc W (space group Im-3m) and O₂ molecules.", "Magnetism: antiferromagnetic, with no net moment. Spins are opposed in all of the Cu–Cu pairs at 3.02 Å and in all at 3.14 Å. The spins form alternating (010) layers, 2.4 Å apart. The moments within atomic spheres, whose radii are about 0.4 of each atom's shortest bond and so grow with it, are Cu ±0.55, O2 ±0.05, O4 ±0.05 μB.", "This is the lowest state found from 13 collinear starts. On the structure relaxed from parallel spins, rougher runs with fewer k-points give the states these energies in meV per Cu, by the share of Cu–Cu pairs that are opposed: none at 2.98 Å, none at 3.14 Å, none at 4.66 Å and all at 4.70 Å, −33; this order (all at 2.98 Å, all at 3.14 Å, all at 4.66 Å and none at 4.70 Å), −30; all at 2.98 Å, none at 3.14 Å, all at 4.66 Å and none at 4.70 Å, −26; all at 2.98 Å, all at 3.14 Å, none at 4.66 Å and all at 4.70 Å, −20; parallel, 0. With each relaxed and with the full k-points, this state lies 33 meV per Cu below parallel spins. The order that is lowest in the list has no final run to set against this one, so the pattern of the opposed spins is in doubt. The list leaves out further states, from −19.0 up. In the list, the state at 0 is a metal.", "Band gap (vdW-DF3-opt2): 0.37 eV, indirect, from a point near k = (−0.1, 0.46, 0.36) to a point near k = (0.22, 0.13, 0.19). The least direct gap is 0.60 eV, at a point near k = (0.14, 0.13, 0.18). Here k is in the reciprocal axes of the conventional cell."], "on_the_method": {"caveats": ["The order that is lowest in the list has no final run to set against this one, so the pattern of the opposed spins is in doubt."]}}, "run_times": {"this_calculation": ["VASP, vdW-DF3-opt2 single point, 11 runs (12 atoms): from 67 s (40 k-points, spin-polarised, light settings) to 43 min (360 k-points, spin-polarised) on 16 vCPUs, summing to 72 min.", "VASP, vdW-DF3-opt2 single point, 8 runs (24 atoms, spin-polarised, light settings): from 3.1 min to 6.2 min (both of those: 54 k-points) on 32 vCPUs, summing to 33 min.", "The learned potential PET-OMat, finite-difference Hessian to precondition DFT's relaxation, 2 runs (12 atoms): 7 to 12 s each on 4 vCPUs.", "VASP, vdW-DF3-opt2 relaxation, 2 runs (12 atoms, spin-polarised): 10 min (72 k-points, 3 steps) and 29 min (160 k-points, 5 steps) on 16 vCPUs (AMD EPYC).", "VASP, vdW-DF3-opt2 single point with band energies (12 atoms, 160 k-points, bands at 520 k-points, spin-polarised): 16 min on 16 vCPUs (AMD EPYC).", "Together these used 52 vCPU-hours."]}}